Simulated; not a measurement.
{"formula": "IrSbTe", "space_group": "Pca2_1", "property": "relaxed structure and formation energy", "method": {"name": "r²SCAN", "program": "our DFT code", "known_error": "On compounds other than oxides and halides in our tests, it missed measured formation enthalpies by 0.06 eV per atom and volumes by 1.6% on average. Its competing phases and elements may have used any of our builds. Put on one zero, their energies agreed within 0.13 meV per atom in nine of ten, but about one magnetic run in fifty ended in another state."}, "notes": ["A learned potential took the relaxation's first steps, and DFT finished it. No distortion of lower symmetry was looked for, except any that an order of spins or orbitals brings, so the crystal may be unstable against one.", "The values with spin–orbit coupling rest on a further run, with no atom moved. All the others leave it out. In our tests on six compounds, our DFT code and VASP differed by 0.01 eV per atom on average in the coupling's effect on the formation energy.", "The hull is built from a list of measured and predicted phases of these elements, in the same method. Most of those were relaxed by a learned potential and then loosely by DFT, which in a few left the potential's cell as it was.", "In our tests the cohesive energies of 22 transition metals missed by 0.4 eV per atom on average, and a compound carries its elements' errors in proportion.", "The formation energy is relative to fcc Ir, rhombohedral Sb and trigonal Te."], "caution": "Some of these results are doubtful; see the notes after them.", "structure": {"cell": {"a": 6.447, "b": 6.456, "c": 6.443}, "sites": [["Ir", "4a", 0.0025, 0.2472, 0], ["Sb", "4a", 0.1284, 0.1204, 0.3706], ["Te", "4a", 0.1236, 0.6271, 0.1224]], "relaxed_in": "r²SCAN", "before_relaxation": {"source": "a guess, made by putting other elements into another crystal's structure, and relaxing or resizing it with learned potentials", "space_group": "Pca2_1", "cell": {"a": 6.471, "b": 6.474, "c": 6.471}, "sites": [["Ir", "4a", 0.0021, 0.2472, 0], ["Sb", "4a", 0.1276, 0.1212, 0.3717], ["Te", "4a", 0.1232, 0.6271, 0.1223]]}}, "values": {"formation_energy_eV_per_atom": -0.483, "energy_above_hull_meV_per_atom": 0, "cohesive_energy_eV_per_atom": 4.46, "band_gap_eV": 0.74, "gap_is_direct": false, "least_direct_gap_eV": 1.07, "density_g_per_cm3": 10.94, "volume_Å3_per_atom": 22.35, "magnetic_order": "none", "formation_energy_with_spin_orbit_eV_per_atom": -0.463, "band_gap_with_spin_orbit_eV": 0.72, "least_direct_gap_with_spin_orbit_eV": 0.98, "dimensions_of_bonding": 3, "is_polar": true, "nearest_neighbours_Å": {"Ir–Sb": 2.65, "Ir–Te": 2.69}, "neighbours": {"Ir": "3 Sb at 2.65 Å and 3 Te at 2.69 Å", "Sb": "3 Ir at 2.65 Å and 1 Te at 2.82 Å [2 more Te at 3.56 to 3.64 Å]", "Te": "3 Ir at 2.69 Å and 1 Sb at 2.82 Å"}, "shortest_distances_of_other_pairs_Å": {"Sb–Sb": 3.58}, "lowest_mixture_of_other_formulas": [{"formula": "IrSb2", "space_group": "P2_1/c", "share_of_atoms": 0.5, "formation_energy_eV_per_atom": -0.434, "structure_is_from": "the Materials Project"}, {"formula": "IrTe2", "space_group": "Pnma", "share_of_atoms": 0.5, "formation_energy_eV_per_atom": -0.346, "structure_is_from": "the Materials Project"}], "energy_above_that_mixture_meV_per_atom": -93}, "measured": ["Measured on IrSbTe (pyrite type, P213): density 11.2 g/cm³ (298 K, ordered, X-ray density)."], "notes_on_the_results": {"notes": ["Through its 3 Te, Ir shares corners with 6 Ir (Ir–Te–Ir 117°). That count leaves out Sb.", "The IrTe₂ in the mixture lies 37 meV per atom below a measured form, which is in space group P-3m1 (COD 9009106).", "Another structure of this formula, one from the Materials Project in space group P2_13, lies 4 meV per atom above the crystal, which counts as a tie, and has nearly the same volume.", "The relaxed crystal is itself among the listed phases, one built by analogy with a form of IrSbS.", "No moments survive from a start with parallel spins.", "The band gap is indirect, from a point near k = (0.33, 0.32, 0) to Γ. The least direct gap lies at a point near k = (0, 0.19, 0). Here k is in the reciprocal axes of the conventional cell.", "Without spin–orbit coupling, a narrow gap in r²SCAN of a compound of Sb, Te, Hg or Tl can be too wide as well as too narrow."]}, "run_times": {"relaxation_and_ground_state": ["The learned potential PET-MAD, first guess at the structure, which DFT may not use (12 atoms): 13 s on 4 vCPUs (AMD EPYC).", "Our DFT code, r²SCAN single point, 3 runs (12 atoms): from 23 s (54 k-points) to 40 s (128 k-points) on 4 vCPUs (Intel Xeon), summing to 87 s.", "Our DFT code, r²SCAN relaxation (12 atoms, 96 k-points, 7 steps): 24 s on 16 vCPUs (Intel Xeon).", "Our DFT code, r²SCAN single point with band energies, 2 runs (12 atoms, 96 k-points): 23 s (bands at 92 k-points) and 25 s (bands at 70 k-points) on 16 vCPUs (Intel Xeon).", "Our DFT code, r²SCAN single point with band energies, 2 runs (12 atoms, 96 k-points, bands at 7 k-points): 22 to 29 s each on 4 vCPUs (Intel Xeon).", "Our DFT code, r²SCAN+SOC single point with band energies (12 atoms, 54 k-points, bands at 16 k-points): 20 s on 16 vCPUs (AMD EPYC).", "Together these used 35 vCPU-minutes."]}}